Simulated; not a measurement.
{"formula": "Sr2ScOsO6", "space_group": "P2_1/c", "property": "a calculation that gave no result", "of": {"calculation": "magnetocrystalline anisotropy", "settings": {"functional": "r2SCAN", "self-consistent": false}}, "method": {"name": "magnetocrystalline anisotropy, for the crystal as relaxed in r²SCAN", "program": "dft"}, "notes": ["The remaining notes are on the crystal's structure and ground state.", "The magnetic orders were compared without spin–orbit coupling, which is strong on Os, and can change which is lowest.", "r²SCAN can choose the wrong magnetic order, or give one to a crystal that really has none."], "caution": "The crystal's structure or ground state is in some doubt; see the notes after the results.", "structure": {"cell": {"a": 5.665, "b": 5.646, "c": 9.781, "beta": 125.31}, "sites": [["Sr", "4e", 0.253, 0.0157, 0.7504], ["Sc", "2a", 0, 0, 0], ["Os", "2d", 0.5, 0, 0.5], ["O", "4e", 0.2079, 0.0055, 0.2575], ["O", "4e", 0.2611, 0.7202, 0.0258], ["O", "4e", 0.3064, 0.2343, 0.0258]], "relaxed_in": "r²SCAN", "starting_structure": "a calculated one from the Open Quantum Materials Database"}, "ground_state": {"method": "r²SCAN", "program": "dft", "energy_above_hull_meV_per_atom": 0, "magnetic_order": "antiferromagnetic"}, "notes_on_the_results": {"notes": ["The anisotropy is not settled, since second variation couldn't be solved, and self-consistent runs alone aren't made for an order of so low a symmetry. The finest k-mesh has 75 points, with a smearing of 0.05 eV.", "The remaining notes are on the crystal's structure and ground state.", "Without a U, the gap in r²SCAN of a compound with moments on an open d shell can be several times too narrow."]}, "run_times": {"this_calculation": ["r²SCAN single point with force-theorem magnetic anisotropy, stopped by an error (20 atoms, 75 k-points, spin-polarised): 93 s on 16 vCPUs (Intel Xeon).", "r²SCAN single point (20 atoms, 75 k-points, spin-polarised): 39 s on 16 vCPUs (Intel Xeon).", "pymatgen, Ewald sums of magnetic dipoles: 1 s on 4 vCPUs (AMD EPYC).", "Together these used 35 vCPU-minutes."]}}